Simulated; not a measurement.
{"formula": "Sc6Ge2SbS3", "space_group": "C2/m", "property": "Bader charges", "method": {"name": "r²SCAN, with Bader's analysis of the density", "program": "our DFT code", "known_error": "In our tests on over 100 crystals, our DFT code's and VASP's mean charges of an element differed by 0.01 e in the median, and by about 0.3 e at most, in perchlorates, where our DFT code's match a calculation with all the electrons."}, "notes": ["A Bader charge is not an oxidation state: in a salt it's usually smaller, and in an alloy it also counts how the atoms share the space.", "Our own script averages the atoms' charges, and gives any maximum of the density on a bond between two like atoms of a non-metal or metalloid to those atoms.", "Electrons between the atoms, as in an electride, count as an atom's unless the density has a maximum there.", "The values leave out spin–orbit coupling."], "structure": {"cell": {"a": 16.804, "b": 3.839, "c": 7.734, "beta": 103.56}, "sites": [["Sc", "4i", 0.1685, 0, 0.5826], ["Sc", "4i", 0.1735, 0, 0.0928], ["Sc", "4i", 0.4978, 0, 0.7315], ["Ge", "4i", 0.3332, 0, 0.6656], ["Sb", "2a", 0, 0, 0], ["S", "2c", 0, 0, 0.5], ["S", "4i", 0.3345, 0, 0.1668]], "relaxed_in": "r²SCAN", "starting_structure": "a calculated one from the Alexandria database"}, "values": {"mean_charges_e": {"Sc": 1.63, "Ge": -1.85, "Sb": -1.54, "S": -1.51}, "mean_basin_volumes_Å3": {"Sc": 11.3, "Ge": 30.1, "Sb": 34.0, "S": 26.8}}, "ground_state": {"method": "r²SCAN", "program": "our DFT code", "energy_above_hull_meV_per_atom": 48, "magnetic_order": "none"}, "run_times": {"this_property": ["Our DFT code, r²SCAN single point with Bader charges (12 atoms, 392 k-points): 15 s on 16 vCPUs (AMD EPYC)."]}}